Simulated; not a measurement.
{"formula": "C32H28Cl4CuN6O2", "space_group": "P-1", "property": "Bader charges", "method": {"name": "r²SCAN+rVV10, with Bader's analysis of the density", "program": "our DFT code", "known_error": "In our tests on over 100 crystals, our DFT code's and VASP's mean charges of an element differed by 0.01 e in the median, and by about 0.3 e at most, in perchlorates, where our DFT code's match a calculation with all the electrons."}, "notes": ["Sites are numbered by element in the order of the structure's list, and are given only where an element's atoms differ by 0.05 e or more.", "A Bader charge is not an oxidation state: in a salt it's usually smaller, and in an alloy it also counts how the atoms share the space.", "Our own script averages the atoms' charges, and gives any maximum of the density on a bond between two like atoms of a non-metal or metalloid to those atoms.", "The remaining notes are on the crystal's structure and ground state.", "Without a U, the gap in r²SCAN+rVV10 of a compound with moments on an open d shell can be several times too narrow.", "r²SCAN+rVV10 can choose the wrong magnetic order, or give one to a crystal that really has none."], "caution": "The crystal's structure or ground state is in some doubt; see the notes after the results.", "values": {"mean_charges_e": {"N": -0.54, "H": 0.08, "Cu": 1.09, "C": 0.13, "O": -1.16, "Cl": -0.46}, "charges_of_unlike_sites_e": {"N1": -0.06, "N2": -0.71, "N3": -0.85, "H1": 0.09, "H2": 0.04, "H3": 0.07, "H4": 0.13, "H5": 0.07, "H6": 0.04, "H7": 0.11, "H8": 0.17, "H9": 0.07, "H10": 0.1, "H11": 0.08, "H12": 0.05, "H13": 0.05, "H14": 0.09, "C1": -0.02, "C2": -0.03, "C3": 0.34, "C4": 0.48, "C5": -0.03, "C6": 0.49, "C7": 0.42, "C8": -0.03, "C9": -0.03, "C10": 0.5, "C11": -0.03, "C12": -0.03, "C13": 0.0, "C14": 0.01, "C15": 0.01, "C16": -0.04, "Cl1": -0.27, "Cl2": -0.65}, "mean_basin_volumes_Å3": {"N": 11.4, "H": 6.3, "Cu": 11.1, "C": 10.5, "O": 12.4, "Cl": 31.3}}, "structure": {"cell": {"a": 7.015, "b": 8.255, "c": 14.151, "alpha": 73.52, "beta": 80.69, "gamma": 80.25}, "sites": [["N", "2i", 0.0663, 0.2282, 0.112], ["N", "2i", 0.1143, 0.1772, 0.031], ["N", "2i", 0.1524, 0.3668, 0.0966], ["H", "2i", -0.0037, 0.4216, 0.2218], ["H", "2i", 0.0795, 0.9283, 0.4103], ["H", "2i", 0.1065, 0.8828, 0.2418], ["H", "2i", 0.1126, 0.5905, 0.1384], ["H", "2i", 0.1464, 0.5586, 0.3334], ["H", "2i", 0.2346, 0.0952, 0.4791], ["H", "2i", 0.2382, 0.7933, 0.7502], ["H", "2i", 0.328, 0.5182, 0.979], ["H", "2i", 0.3639, 0.3584, 0.8141], ["H", "2i", 0.4328, 0.1413, 0.8779], ["H", "2i", 0.4194, 0.5151, 0.4312], ["H", "2i", 0.4948, 0.1945, 0.7074], ["H", "2i", 0.521, 0.1494, 0.5411], ["H", "2i", 0.4907, 0.25, 0.1521], ["Cu", "1a", 0, 0, 0], ["C", "2i", 0.0289, 0.1253, 0.7088], ["C", "2i", 0.0459, 0.0999, 0.615], ["C", "2i", 0.1307, 0.4539, 0.1742], ["C", "2i", 0.1897, 0.1629, 0.7414], ["C", "2i", 0.2222, 0.111, 0.5534], ["C", "2i", 0.2311, 0.2809, 0.9635], ["C", "2i", 0.2545, 0.4062, 0.0054], ["C", "2i", 0.2814, 0.4824, 0.3144], ["C", "2i", 0.2998, 0.4108, 0.2345], ["C", "2i", 0.3119, 0.2451, 0.8669], ["C", "2i", 0.3684, 0.1688, 0.682], ["C", "2i", 0.3826, 0.1431, 0.5879], ["C", "2i", 0.3723, 0.7153, 0.7323], ["C", "2i", 0.3924, 0.6382, 0.6555], ["C", "2i", 0.4345, 0.4585, 0.3697], ["C", "2i", 0.4722, 0.31, 0.2126], ["O", "2i", 0.1562, 0.1945, 0.8326], ["Cl", "2i", 0.1966, 0.6603, 0.5889], ["Cl", "2i", 0.2929, 0.8302, 0.0091]], "relaxed_in": "r²SCAN+rVV10", "starting_structure": "a measured one from the Crystallography Open Database"}, "ground_state": {"method": "r²SCAN+rVV10", "program": "our DFT code", "energy_above_hull_meV_per_atom": 300, "magnetic_order": "ferromagnetic", "kind_of_order_is_decided_in_this_method": false}, "notes_on_the_results": {"notes": ["The basins leave out 4% of the cell, where the density is under 0.001 electrons per bohr³.", "The remaining notes are on the crystal's structure and ground state.", "Its volume ends 6% smaller than in the measured structure from which it began. The calculation leaves out thermal and zero-point expansion.", "The magnetic order is undecided, since the lowest states are too close to rank with confidence. The spins lie 7.0 Å or more apart and hardly couple, so they would be paramagnetic at all but the lowest temperatures.", "The gap depends on the order: in r²SCAN+rVV10 and on the same k-points, another state, with opposed spins and no net moment, has a gap that is 0.08 eV wider."]}, "run_times": {"this_property": ["Our DFT code, r²SCAN+rVV10 single point with Bader charges (73 atoms, 64 k-points, spin-polarised): 99 s on 16 vCPUs (AMD EPYC)."]}}